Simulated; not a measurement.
{"formula": "NiCr2O4", "space_group": "Ima2", "property": "electric field gradients and quadrupole couplings", "method": {"name": "r²SCAN+U (U = 2.4 eV on Ni and 1 eV on Cr)", "program": "our DFT code", "known_error": "In our tests on 74 crystals, none a known magnet or with a U, 83 quadrupole couplings lay typically 10% from the measured ones, but small ones can be far off, and in four salts with nearly degenerate d orbitals Fe's Mössbauer splittings were mostly 1.6 to 3 times too large."}, "notes": ["The gradients are for atoms at rest. Vzz is the tensor's principal value of largest size. A coupling is the size of eQVzz/h, for the isotope's tabulated quadrupole moment Q (Stone, IAEA, INDC(NDS)-0833, 2021). A site's number counts its element's sites in the structure's order.", "The gradient at Ni is less sure than the known error says. In our repeats of gradients over 0.3 × 10²¹ V/m² that passed our other checks, our DFT code's and VASP's sizes differed by over a quarter at 17 of 48 sites of Ni and 12 of 44 of Ir, against 4% of all others.", "The gradients are those of the magnetic state, whose order, uneven filling of the orbitals or slight distortion can give a site a gradient or an asymmetry that the structure's symmetry forbids. Where it makes a site's atoms differ, the largest is given. An NQR line leaves out the hyperfine field of that order, which would split it.", "The remaining notes are on the crystal's structure and ground state.", "In our tests on oxides, the gap in r²SCAN with a U missed measured ones by 0.5 eV on average, and was about as often too wide as too narrow.", "r²SCAN+U can choose the wrong magnetic order, or give one to a crystal that really has none."], "caution": "The crystal's structure or ground state is in some doubt; see the notes after the results.", "values": {"sites": {"Ni": {"Vzz_1e21_V_per_m2": 5.99, "asymmetry": 0.12, "isotope": "61Ni", "quadrupole_coupling_size_MHz": 23.5, "highest_NQR_line_MHz": 11.8}, "Cr1": {"Vzz_1e21_V_per_m2": 1.45, "asymmetry": 0.67, "isotope": "53Cr", "quadrupole_coupling_size_MHz": 5.25, "highest_NQR_line_MHz": 2.81}, "Cr2": {"Vzz_1e21_V_per_m2": 0.83, "asymmetry": 0.52, "isotope": "53Cr", "quadrupole_coupling_size_MHz": 3.02, "highest_NQR_line_MHz": 1.58}, "O1": {"Vzz_1e21_V_per_m2": 2.13, "asymmetry": 0.37, "Vzz_axis": "towards a neighbouring Ni", "isotope": "17O", "quadrupole_coupling_size_MHz": 1.32, "highest_NQR_line_MHz": 0.387}, "O2": {"Vzz_1e21_V_per_m2": 2.2, "asymmetry": 0.23, "Vzz_axis": "towards a neighbouring Ni", "isotope": "17O", "quadrupole_coupling_size_MHz": 1.36, "highest_NQR_line_MHz": 0.405}, "O3": {"Vzz_1e21_V_per_m2": 1.48, "asymmetry": 0.3, "Vzz_axis": "towards a neighbouring Ni", "isotope": "17O", "quadrupole_coupling_size_MHz": 0.919, "highest_NQR_line_MHz": 0.271}}}, "structure": {"cell": {"a": 6.063, "b": 8.172, "c": 5.83}, "sites": [["Ni", "4b", 0.25, 0.1336, 0], ["Cr", "4a", 0, 0, 0.4994], ["Cr", "4b", 0.25, 0.7484, 0.2444], ["O", "4b", 0.25, 0.5045, 0.224], ["O", "4b", 0.25, 0.5085, 0.7734], ["O", "8c", 0.0291, 0.7428, 0.9958]], "relaxed_in": "r²SCAN+U (U = 2.4 eV on Ni and 1 eV on Cr)", "starting_structure": "a measured one from the Crystallography Open Database"}, "ground_state": {"method": "r²SCAN+U", "program": "our DFT code", "energy_above_hull_meV_per_atom": 22, "magnetic_order": "antiferromagnetic", "kind_of_order_is_decided_in_this_method": false}, "notes_on_the_results": {"notes": ["By Löwdin's projections, O1's p orbital along the axis of Vzz holds 1.69 electrons, and the two across it 1.71 each on average; O2's p orbital along the axis of Vzz holds 1.68 electrons, and the two across it 1.71 each on average; O3's p orbital along the axis of Vzz holds 1.71 electrons, and the two across it 1.71 each on average. These counts move charge from anions to cations, so they compare only between sites with like neighbours, and to about 0.03 electron. In our tests an imbalance of under 0.2 electron followed the gradient poorly.", "The remaining notes are on the crystal's structure and ground state.", "The crystal's structure is within 0.1 Å of space group Imma.", "The crystal's relaxation began in space group Fd-3m with 14 atoms in the primitive cell, and didn't keep that symmetry.", "The magnetic order is undecided, since the lowest states are too close to rank with confidence.", "In rougher runs, whose k-points may differ, another magnetic order has nearly the lowest one's energy, and a gap in r²SCAN+U that is about 0.5 eV narrower."]}, "run_times": {"this_property": ["Our DFT code, r²SCAN+U single point with electric field gradients (28 atoms, 144 k-points, spin-polarised): 72 s on 16 vCPUs (AMD EPYC).", "Our DFT code, r²SCAN+U single point (28 atoms, 144 k-points, spin-polarised): 83 s on 16 vCPUs (AMD EPYC).", "Together these used 41 vCPU-minutes."]}}